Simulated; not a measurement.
{"formula": "CuCrSnS4", "space_group": "Imma", "property": "effective masses", "method": {"name": "r²SCAN without spin–orbit coupling or phonons, as the bare bands' conductivity masses, averaged over each edge's carriers at 300 K", "program": "The DFT code and BoltzTraP2 26.3.1", "known_error": "We have no test on magnets, whose masses depend strongly on the functional."}, "notes": ["A carrier's mass is the harmonic mean over directions.", "The distance to the next band is the least at one k-point, among the states within 0.1 eV of the edge.", "The moments are held in their order, which a real crystal may have lost at 300 K. Another order, even of nearly the same energy, can halve or double a heavy mass.", "The remaining notes are on the crystal's structure and ground state.", "r²SCAN can choose the wrong magnetic order, or give one to a crystal that really has none."], "caution": "Some of these results are doubtful; see the notes after them.", "structure": {"cell": {"a": 7.147, "b": 7.283, "c": 10.155}, "sites": [["Cu", "4e", 0, 0.25, 0.6331], ["Cr", "4c", 0.25, 0.25, 0.25], ["Sn", "4a", 0, 0, 0], ["S", "8h", 0, 0.0213, 0.25], ["S", "8i", 0.2487, 0.25, 0.4891]], "relaxed_in": "r²SCAN", "starting_structure": "a calculated one from the Materials Project"}, "values": {"electron_mass_mₑ": 0.61, "electron_masses_by_direction_mₑ": {"along c": 0.51, "along b": 0.64, "along a": 0.73}, "electron_density_of_states_mass_mₑ": 0.61, "effective_density_of_conduction_states_at_300_K_per_cm3": 1.2e+19, "distance_to_the_next_conduction_band_of_its_spin_eV": 0.13, "hole_mass_mₑ": 1.3, "hole_masses_by_direction_mₑ": {"along a": 1.1, "along c": 1.2, "along b": 1.9}, "hole_density_of_states_mass_mₑ": 1.8, "effective_density_of_valence_states_at_300_K_per_cm3": 5.8e+19, "distance_to_the_next_valence_band_of_its_spin_eV": 0.0}, "ground_state": {"method": "r²SCAN", "program": "dft", "energy_above_hull_meV_per_atom": 0, "magnetic_order": "antiferromagnetic"}, "notes_on_the_results": {"notes": ["The gap of these bands, 0.70 eV, is well under HSE06's, 1.27, but HSE06 can overstate the gaps of such compounds, so either may be the nearer.", "The magnetic cell is twice as large as the crystal's primitive cell. That folds the bands, so the next band can be the same one, brought from another wavevector.", "The remaining notes are on the crystal's structure and ground state.", "Without a U, the gap in r²SCAN of a compound with moments on an open d shell can be several times too narrow."]}, "run_times": {"this_property": ["r²SCAN single point with band energies, 6 runs (28 atoms, 72 k-points, spin-polarised): from 27 s (bands at 26 k-points) to 98 s (bands at 320 k-points) on 16 vCPUs (AMD EPYC), summing to 6.9 min.", "BoltzTraP2, band interpolation and Boltzmann transport (28 atoms, 16 bands, 634 irreducible k-points): 13 s on 4 vCPUs (Intel Xeon).", "Together these used 1.9 vCPU-hours."]}}